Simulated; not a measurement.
{"formula": "Sr6MgRu2O12", "space_group": "C2/m", "property": "magnetic ordering temperature, exchange couplings and magnons", "method": {"name": "r²SCAN linear response, with a classical Monte Carlo", "program": "The DFT code and UppASD 6.0.2", "known_error": "On insulators it came within a fifth of the measured ordering temperature for 10 of 16 in our first test, but within a quarter for only 3 of 11 in a second, where it gave 0.5 to 5 times the measured one."}, "notes": ["The spins are turned slightly, with all the electrons free to relax, and the energy is mapped on E = −Σ J e·e over pairs of unit vectors, so a positive J favours parallel spins.", "The magnons are from linear spin-wave theory without anisotropy.", "The response is on a k-mesh of 72 points, with 222 empty bands and a smearing of 0.05 eV.", "Moments on 4d and 5d elements, here Ru, often shrink when they're turned far, which this model leaves out. Of the insulators on which we first tested this response against measurement, only one had such spins.", "The Curie–Weiss temperature is much rougher than an ordering temperature, and can have the wrong sign where couplings compete.", "A coupling's neighbours are the number of such pairs that an atom of its first site has, on average.", "With the same couplings, quantum spins S would have mean-field and Curie–Weiss temperatures (S + 1)/S times as large as these classical ones.", "An element's sites are numbered as they come in the structure.", "The remaining notes are on the crystal's structure and ground state.", "r²SCAN can choose the wrong magnetic order, or give one to a crystal that really has none."], "caution": "Some of these results are doubtful; see the notes after them.", "values": {"neel_temperature_K": 101, "mean_field_temperature_K": 389, "curie_weiss_temperature_K": -448, "model_keeps_the_order": true, "magnon_bandwidth_meV": 67, "fastest_magnon_speed_km_per_s": 27, "slowest_magnon_speed_km_per_s": 2.9, "mean_spins_with_what_they_induce_μB": {"Ru": 2.75}, "chief_couplings": [{"pair": "Ru–Ru", "distance_Å": 3.91, "neighbours": 2, "spins": "opposed", "J_meV": -50.3}, {"pair": "Ru–Ru", "distance_Å": 5.5, "neighbours": 1, "spins": "opposed", "J_meV": -6.3}, {"pair": "Ru–Ru", "distance_Å": 5.52, "neighbours": 2, "spins": "parallel", "J_meV": -4.0}, {"pair": "Ru–Ru", "distance_Å": 6.91, "neighbours": 4, "spins": "half opposed", "J_meV": -0.12}]}, "structure": {"cell": {"a": 16.541, "b": 5.516, "c": 6.903, "beta": 113.54}, "sites": [["Sr", "4i", 0.1128, 0, 0.7081], ["Sr", "4i", 0.2084, 0, 0.2913], ["Sr", "4i", 0.4512, 0, 0.7107], ["Mg", "2a", 0, 0, 0], ["Ru", "4i", 0.334, 0, 0.001], ["O", "4e", 0.25, 0.25, 0], ["O", "4i", 0.057, 0, 0.3317], ["O", "4i", 0.281, 0, 0.6839], ["O", "4i", 0.3853, 0, 0.315], ["O", "8j", 0.086, 0.2585, -0.0002]], "relaxed_in": "r²SCAN", "starting_structure": "a guess, made by putting other elements into another crystal's structure, and relaxing or resizing it with learned potentials"}, "ground_state": {"method": "r²SCAN", "program": "dft", "energy_above_hull_meV_per_atom": 0, "magnetic_order": "antiferromagnetic"}, "notes_on_the_results": {"notes": ["In this calculation it is an insulator. The moment on O5 (0.16 μB) counts as induced, and not as a spin.", "All of one atom's couplings add up to: Ru +100 meV. In such a sum each counts as positive where it favours this order. The model fades them out between 7 and 14 Å, and each sum is of the faded ones, though the chief couplings are given whole. In the model, parallel spins lie 108 meV per spin above this order, with the structure held.", "In the model this order is stable against every small turn, so no spiral, canting or other order lies lower.", "In one direction its order has next to no stiffness, since its layers or chains are hardly coupled or since couplings cancel, and a lone layer or chain of such spins never quite orders. So the Monte Carlo's figure is only an estimate: the temperature at which the order spreads across the finite sample that was simulated, or across one of its layers. Whether and where the real crystal orders would depend on its anisotropy and on quantum fluctuations, which are left out.", "The remaining notes are on the crystal's structure and ground state.", "Without a U, the gap in r²SCAN of a compound with moments on an open d shell can be several times too narrow.", "The ground state leaves out spin–orbit coupling, which is strong on Ru, and can change or remove the moments, and with them the order and any gap."]}, "run_times": {"this_property": ["r²SCAN single point (21 atoms, 48 k-points, spin-polarised, light settings): 13 s on 16 vCPUs (AMD EPYC).", "r²SCAN single point with exchange couplings (21 atoms, 72 k-points, spin-polarised): 3.8 min on 16 vCPUs (AMD EPYC).", "UppASD, classical Heisenberg Monte Carlo temperature scan with the model's ground state and spin waves (2 spins and 79 couplings per cell, supercells of some thousands of spins): 21 s on 16 vCPUs (Intel Xeon).", "Together these used 70 vCPU-minutes."]}}